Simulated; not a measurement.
{"formula": "Pb2Cu(OH)4Cl2", "space_group": "P4mm", "property": "surface energy and band edges", "of": {"face": "(1 1 1)", "terminations": ["2 Pb, with OCl at 0.67 Å beneath it as cut", "2 H, with Cu at 0.29 Å beneath it as cut"]}, "method": {"name": "r²SCAN+rVV10 on a slab", "program": "dft"}, "notes": ["The cut breaks 7.1 Pb–Cl (3.19 to 3.36 Å), 3.5 Pb–O (2.45 Å), 1.8 Cu–Cl (2.52 Å) and 1.8 Cu–O (1.97 Å) bonds per nm², besides 5.3 H–Cl (2.34 Å) contacts, for the two new faces together.", "The slab's two sides differ, so its energy and stress are their means, and any pair of numbers is in the order of the terminations.", "The slab is bare and stoichiometric. A learned potential (PET-OMat) chose its cut.", "The values leave out spin–orbit coupling.", "The remaining notes are on the crystal's structure and ground state.", "r²SCAN binds monovalent Cu in oxides too weakly against divalent Cu and the metal, by about 0.1 eV for each Cu atom in our test against measurement. So it makes Cu₂O unstable against CuO and Cu, though the real one is stable. r²SCAN binds monovalent Cu in halides too weakly against divalent Cu and the metal, by 0.3 to 0.5 eV for each Cu atom in our tests against measurement. So it makes the real CuCl, CuBr and CuI unstable, and halides with less Cu too stable.", "Without a U, the gap in r²SCAN+rVV10 of a compound with moments on an open d shell can be several times too narrow.", "r²SCAN+rVV10 can choose the wrong magnetic order, or give one to a crystal that really has none."], "caution": "Some of these results are doubtful; see the notes after them.", "structure": {"cell": {"a": 5.838, "c": 5.455}, "sites": [["Pb", "2c", 0.5, 0, 0], ["Cu", "1a", 0, 0, 0.3008], ["O", "4d", 0.235, 0.235, 0.2415], ["H", "4d", 0.3, 0.3, 0.3902], ["Cl", "1a", 0, 0, 0.7623], ["Cl", "1b", 0.5, 0.5, 0.6938]], "relaxed_in": "r²SCAN+rVV10", "starting_structure": "a measured one from the Crystallography Open Database", "slab": {"atoms": 78, "thickness_A": 19.7, "surface_cell": {"a": 7.99, "b": 7.99, "gamma": 117.8}}}, "values": {"mean_surface_energy_J_per_m2": null, "ionisation_energy_eV": null, "electron_affinity_eV": null}, "ground_state": {"method": "r²SCAN+rVV10", "program": "dft", "energy_above_hull_meV_per_atom": 5, "magnetic_order": "antiferromagnetic"}, "notes_on_the_results": {"notes": ["As cut, the slab has an electric field inside, from a polar cut or from charge that passes between its sides, and it wasn't relaxed. Another termination of this face needn't have one. Such a field tilts a slab's levels, and makes its energy depend on its thickness. So its figures are unreliable, and none is given as a value."], "on_the_method": {"known_error": "None applies, since it gives no value."}}, "run_times": {"this_property": ["The learned potential PET-OMat, first guess at the structure, which DFT may not use (26 atoms): 16 s on 4 vCPUs (AMD EPYC).", "The learned potential PET-OMat, screening and relaxations of candidate slabs, 10 runs: from 9 s (at most 96 atoms) to 4.9 min (at most 200 atoms, 7 faces) on 16 vCPUs, summing to 22 min.", "r²SCAN+rVV10 single point, 28 runs (spin-polarised): from 10 s (26 atoms, 45 k-points) to 7.8 min (208 atoms, 6 k-points, cell with vacuum) on 16 vCPUs, summing to 60 min.", "r²SCAN+rVV10 single point, 2 runs (26 atoms, spin-polarised): 22 s (40 k-points) and 30 s (36 k-points) on 4 vCPUs.", "r²SCAN+rVV10 single point, 4 runs (208 atoms, spin-polarised, cell with vacuum): from 5.6 min (25 k-points) to 29 min (21 k-points) on 32 vCPUs, summing to 57 min.", "r²SCAN+rVV10 relaxation in a fixed cell, 2 runs (4 k-points, spin-polarised, cell with vacuum, 7 steps): 2.7 min (130 atoms) and 5.4 min (208 atoms) on 16 vCPUs (AMD EPYC).", "r²SCAN+rVV10 single point with band energies (208 atoms, 4 k-points, bands at 10 k-points, spin-polarised, cell with vacuum): 6.8 min on 16 vCPUs (AMD EPYC).", "r²SCAN+rVV10 single point with band energies (26 atoms, 3×3×3 k-mesh, bands at 1 k-point, spin-polarised): 19 s on 4 vCPUs (Intel Xeon).", "HSE06 single point with band energies (26 atoms, 3×3×3 k-mesh, bands at 3 k-points, spin-polarised): 52 s on 16 vCPUs (AMD EPYC).", "HSE06 single point (130 atoms, 2 k-points, spin-polarised, cell with vacuum): 6.9 min on 16 vCPUs (AMD EPYC).", "Together these used 59 vCPU-hours.", "These runs were for 10 cuts of its faces together."]}}